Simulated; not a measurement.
{"formula": "BaAcON", "space_group": "Pca2_1", "property": "relaxed structure and formation energy", "method": {"name": "r²SCAN+rVV10", "program": "dft", "known_error": "On compounds with a large volume per atom in our tests, it missed measured formation enthalpies by 0.06 eV per atom and volumes by 1.7% on average."}, "notes": ["The values with spin–orbit coupling rest on a further run, with no atom moved. All the others leave it out.", "The hull is built from a list of measured and predicted phases of these elements, in the same method. Most of those were relaxed by a learned potential and then loosely by DFT, which in a few left the potential's cell as it was.", "The formation energy is relative to bcc Ba, fcc Ac, O₂ molecules and N₂ molecules.", "Our list of phases has no other structure of this formula, so none was compared.", "Actinium has no stable isotope, so this crystal is radioactive.", "With spin–orbit coupling a gap in r²SCAN+rVV10 is usually too narrow, so it needn't be nearer the real one than the gap without."], "caution": "Some of these results are doubtful; see the notes after them.", "values": {"formation_energy_eV_per_atom": -2.026, "energy_above_hull_meV_per_atom": 67, "cohesive_energy_eV_per_atom": 5.45, "band_gap_eV": 0.72, "gap_is_direct": true, "least_direct_gap_eV": 0.72, "density_g_per_cm3": 6.7, "volume_Å3_per_atom": 24.42, "magnetic_order": "none", "formation_energy_with_spin_orbit_eV_per_atom": -2.028, "band_gap_with_spin_orbit_eV": 0.52, "least_direct_gap_with_spin_orbit_eV": 0.52, "dimensions_of_bonding": 3, "is_polar": true, "nearest_neighbours_Å": {"Ac–O": 2.5, "Ac–N": 2.54, "Ba–O": 2.63}, "neighbours": {"Ba": "4 O (2 at 2.63, 1 at 2.72 and 1 at 2.90 Å) and 1 N at 2.70 Å [BaO₄N trigonal bipyramid]", "Ac": "1 O at 2.50 Å and 4 N (3 at 2.54 to 2.61 and 1 at 3.00 Å) [AcON₄ trigonal bipyramid]", "O": "1 Ac at 2.50 Å and 4 Ba (2 at 2.63, 1 at 2.72 and 1 at 2.90 Å)", "N": "4 Ac (3 at 2.54 to 2.61 and 1 at 3.00 Å) and 1 Ba at 2.70 Å"}, "shortest_distances_of_other_pairs_Å": {"Ba–Ba": 3.78, "Ac–Ac": 3.81, "Ba–Ac": 3.81}, "lowest_mixture_of_other_formulas": [{"formula": "AcN", "space_group": "Fm-3m", "share_of_atoms": 0.5, "formation_energy_eV_per_atom": -1.354, "structure_is_by_analogy": true}, {"formula": "BaO", "space_group": "Fm-3m", "share_of_atoms": 0.5, "formation_energy_eV_per_atom": -2.831, "structure_is_from": "the Materials Project"}], "energy_above_that_mixture_meV_per_atom": 67}, "structure": {"cell": {"a": 7.787, "b": 8.938, "c": 5.614}, "sites": [["Ba", "4a", 0.0877, 0.1247, 0], ["Ac", "4a", 0.0827, 0.6246, -0.0036], ["O", "4a", 0.0752, 0.1327, 0.5164], ["N", "4a", 0.0899, 0.6159, 0.5312]], "relaxed_in": "r²SCAN+rVV10", "before_relaxation": {"source": "a calculated one from the Open Quantum Materials Database", "space_group": "Pca2_1", "cell": {"a": 7.442, "b": 8.599, "c": 6.336}, "sites": [["Ba", "4a", 0.0851, 0.128, 0], ["Ac", "4a", 0.084, 0.6223, 0.0027], ["O", "4a", 0.0726, 0.1349, 0.5857], ["N", "4a", 0.0905, 0.6143, 0.6062]]}}, "notes_on_the_results": {"notes": ["DFT reaches this structure both by itself and after a learned potential has taken the relaxation's first steps. No distortion of lower symmetry was looked for, except any that an order of spins or orbitals brings, so the crystal may be unstable against one.", "The crystal's relaxation moved far from the starting structure.", "Through its 4 O and 1 N, Ba shares edges with 4 Ba and 2 Ac, and corners with 4 Ba (Ba–O–Ba 117 to 175°) and 4 Ac. Through its 1 O and 4 N, Ac shares edges with 2 Ba and 4 Ac, and corners with 4 Ba and 4 Ac (Ac–N–Ac 123 to 176°).", "No moments survive from a start with parallel spins.", "The band gap is direct, at Γ.", "At its size, the gap in r²SCAN+rVV10 is typically 20 to 40% too narrow, by our tests, and can be under half the real one."]}, "run_times": {"relaxation_and_ground_state": ["The learned potential PET-MAD, first guess at the structure, which DFT may not use (16 atoms): 11 s on 4 vCPUs (AMD EPYC).", "r²SCAN+rVV10 single point, 3 runs (16 atoms): from 92 s (36 k-points) to 3.3 min (24 k-points, spin-polarised) on 4 vCPUs (Intel Xeon), summing to 8.0 min.", "r²SCAN+rVV10 single point, 3 runs (16 atoms): from 26 s (120 k-points) to 35 s (128 k-points) on 16 vCPUs (Intel Xeon), summing to 94 s.", "r²SCAN+rVV10 relaxation, 3 runs (16 atoms): from 23 s (24 k-points, 2 steps) to 4.7 min (54 k-points, 13 steps) on 16 vCPUs (Intel Xeon), summing to 9.7 min.", "r²SCAN+rVV10 single point with band energies (16 atoms, 60 k-points, bands at 87 k-points): 91 s on 16 vCPUs (Intel Xeon).", "r²SCAN+rVV10 single point with band energies (16 atoms, 60 k-points, bands at 4 k-points): 2.6 min on 4 vCPUs (Intel Xeon).", "r²SCAN+rVV10+SOC single point with band energies, 2 runs (16 atoms, 36 k-points): 1.8 min (bands at 11 k-points) and 19 min (with a search for the band edges over many further k-points) on 16 vCPUs (Intel Xeon).", "Together these used 9.7 vCPU-hours."]}}